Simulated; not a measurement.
{"material": "amorphous Nb₀.₇Si₀.₃O₂.₃₅ on SiGe", "family": "amorphous insulators on silicon, germanium and other cubic channels", "design": {"channel": "SiGe", "host": "Nb", "guest": "Si", "share": 0.3, "nitrogen": 0}, "what": "one cell of amorphous Nb₀.₇Si₀.₃O₂.₃₅", "formula": "Nb22O73Si9", "method": "Quenched from the melt with the learned potential PET-MAD, which also gave the vibrations, and relaxed with its cell in r²SCAN (our DFT code). The gap with vibrations is from one snapshot, so its difference from the gap at rest is noisy. A gap is at Γ. It passes over one filled level for every 20 anions, and up to as many empty ones that are spread over fewer than ten atoms. The number of empty levels that are passed over is 0 in r²SCAN, 0 in HSE06, and in dielectric-dependent PBE0 0 at rest and 1 in the snapshot. So those four gaps may not all end on the same level. With no empty level passed over in each, and the same filled ones, the gaps would be 3.57, 4.62, 5.65 and 5.30 eV. Our DFT code is version 0.2.0, and VASP is version 6.6.1, in our patched build r10. PET-MAD gives forces in two ways, as the gradient of its energy and by a quicker direct prediction, which needn't agree with it. This cell was quenched with the gradient, and the glasses in the method's own check against measurements with the direct forces. The optical permittivity is from r²SCAN in VASP.", "check_against_measurements": {"summary": "This method failed its check, against internal photoemission from one group on 12 channels and photoemission from seven groups on silicon. Between channels, a change in the insulator's conduction edge over the channel's valence edge was 0.68 eV off (root mean square), where 0.5 was allowed and predicting no change gives 0.70. A change of insulator was 0.69 eV off for electrons, against 0.64, and 0.87 for holes, against 0.92. Without silica, both were about twice as far off as predicting no change. Against internal photoemission, the conduction edges of insulators other than silica lay 0.5 eV too low on silicon, on average, and 0.5 eV too high on germanium. Barriers for holes were 0.7 eV too high on average, and Al₂O₃'s and HfO₂'s on silicon 0.9 to 2.3 eV too high. Nine of the alloy channels weren't compared, SiGe among them. The channel's gap, which the barrier for electrons subtracts, is unchecked, as are the density, the permittivity and the bonds.", "properties": {}}, "caveats": ["By our own rule, a cell is partly crystallised if its cations' strongest Bragg peak is over half a perfect crystal's. Glassy ones have 0.15 to 0.4 of it, and some lie between.", "The hybrid's gaps of these glasses can miss those of real films by about 2 eV either way. Silica's is 9.9 eV against a measured 8.9 (Afanas'ev and Stesmans, 2000)."], "quench_ps": 14.1, "partly_crystallised": false, "density_g_cm3": 3.461, "optical_permittivity_zz": 3.592, "gap_ev": {"r2scan": 3.567, "hse06": 4.619, "dielectric_dependent_pbe0": 5.65, "dielectric_dependent_pbe0_with_vibrations": 5.457}, "cations": {"Nb": {"anions_around": 5.364, "median_bond_angstrom": 1.941}, "Si": {"anions_around": 4.0, "median_bond_angstrom": 1.626}}, "largest_force_left_ev_angstrom": 0.064, "structure_from_learned_potential": {"lattice_angstrom": [[11.911, 0.0, 0.0], [0.0, 11.911, 0.0], [0.0, 0.0, 11.911]], "sites_fractional": [["Nb", 0.4822, 0.0254, 0.8612], ["O", 0.7936, 0.3293, 0.2933], ["O", 0.486, 0.7682, 0.2557], ["Nb", 0.1389, 0.3949, 0.68], ["O", 0.8898, 0.8525, 0.3277], ["O", 0.0002, 0.2639, 0.3775], ["O", 0.5932, 0.2845, 0.4041], ["O", 0.6715, 0.116, 0.2981], ["O", 0.174, 0.2821, 0.2651], ["O", 0.0296, 0.1242, 0.5442], ["O", 0.3941, 0.3566, 0.4049], ["O", 0.1367, 0.0748, 0.3572], ["O", 0.4059, 0.0267, 0.4008], ["O", 0.7582, 0.7705, 0.9566], ["Si", 0.1116, 0.0334, 0.4857], ["Nb", 0.6406, 0.0437, 0.1291], ["O", 0.3135, 0.3279, 0.8765], ["O", 0.8763, 0.5078, 0.4936], ["Nb", 0.3919, 0.2521, 0.7534], ["Si", 0.9177, 0.866, 0.4616], ["O", 0.9197, 0.3035, 0.591], ["Nb", 0.8125, 0.4256, 0.6136], ["Nb", 0.3372, 0.3348, 0.255], ["O", 0.2408, 0.467, 0.3045], ["O", 0.8203, 0.1551, 0.4644], ["O", 0.5053, 0.0069, 0.1995], ["O", 0.2999, 0.9643, 0.2095], ["Si", 0.6357, 0.7139, 0.9525], ["O", 0.6576, 0.1951, 0.1082], ["O", 0.0686, 0.5773, 0.4004], ["O", 0.7347, 0.5739, 0.6528], ["O", 0.4946, 0.5814, 0.1564], ["Nb", 0.0642, 0.1526, 0.2389], ["Nb", 0.474, 0.8059, 0.736], ["O", 0.3754, 0.0832, 0.7286], ["O", 0.922, 0.6199, 0.8748], ["O", 0.5441, 0.7653, 0.0417], ["O", 0.1232, 0.4023, 0.5168], ["Si", 0.9398, 0.2126, 0.492], ["Nb", 0.0026, 0.6085, 0.5366], ["O", 0.0431, 0.9163, 0.4806], ["Nb", 0.706, 0.0394, 0.4493], ["Nb", 0.5772, 0.4732, 0.0792], ["Si", 0.458, 0.7132, 0.1342], ["O", 0.2308, 0.029, 0.5491], ["O", 0.3526, 0.0525, 0.981], ["Nb", 0.2127, 0.6905, 0.981], ["O", 0.6706, 0.6432, 0.4145], ["O", 0.1929, 0.8618, 0.9989], ["Si", 0.231, 0.6517, 0.7033], ["Nb", 0.6515, 0.2768, 0.2586], ["Nb", 0.9213, 0.7602, 0.9686], ["Nb", 0.6189, 0.6128, 0.5598], ["O", 0.2305, 0.2737, 0.6846], ["O", 0.9046, 0.4276, 0.0083], ["O", 0.5897, 0.059, 0.5389], ["O", 0.0725, 0.6704, 0.0286], ["O", 0.9201, 0.7412, 0.5177], ["O", 0.6761, 0.3712, 0.5714], ["O", 0.5707, 0.7478, 0.605], ["O", 0.6585, 0.9053, 0.3661], ["O", 0.9597, 0.0322, 0.2299], ["O", 0.9534, 0.2416, 0.1469], ["O", 0.2779, 0.5387, 0.9643], ["O", 0.3933, 0.879, 0.8489], ["O", 0.3697, 0.177, 0.2445], ["O", 0.5694, 0.9486, 0.7612], ["Si", 0.3386, 0.417, 0.9747], ["O", 0.3138, 0.371, 0.1007], ["O", 0.5142, 0.3613, 0.2058], ["O", 0.4779, 0.4242, 0.9702], ["O", 0.3569, 0.7004, 0.6925], ["O", 0.7129, 0.4046, 0.1263], ["O", 0.9907, 0.4554, 0.2383], ["O", 0.5904, 0.0091, 0.984], ["O", 0.4752, 0.3663, 0.6919], ["O", 0.9446, 0.8373, 0.1119], ["O", 0.1872, 0.6964, 0.8249], ["O", 0.1379, 0.6739, 0.607], ["O", 0.5021, 0.1875, 0.8502], ["O", 0.989, 0.5103, 0.6743], ["O", 0.4258, 0.2112, 0.573], ["Nb", 0.1042, 0.4197, 0.3575], ["Nb", 0.5043, 0.3472, 0.523], ["O", 0.9687, 0.8568, 0.8755], ["O", 0.3303, 0.7196, 0.0949], ["O", 0.8178, 0.9388, 0.5162], ["O", 0.4201, 0.902, 0.6066], ["Nb", 0.6377, 0.761, 0.3104], ["O", 0.7695, 0.9576, 0.158], ["Nb", 0.9338, 0.4677, 0.857], ["Nb", 0.3899, 0.0423, 0.5617], ["O", 0.0652, 0.3813, 0.8247], ["Nb", 0.2433, 0.9903, 0.0643], ["O", 0.7226, 0.7255, 0.1985], ["O", 0.1399, 0.1052, 0.1063], ["O", 0.501, 0.511, 0.5323], ["O", 0.2379, 0.5123, 0.7073], ["Nb", 0.8841, 0.3763, 0.1613], ["O", 0.6493, 0.5808, 0.988], ["O", 0.8152, 0.406, 0.7797], ["Si", 0.8918, 0.9155, 0.2064], ["Si", 0.3946, 0.0447, 0.2692], ["O", 0.5745, 0.7211, 0.8312]]}, "structure_after_r2scan": {"lattice_angstrom": [[11.601, -0.156, -0.034], [-0.156, 12.005, -0.167], [-0.034, -0.167, 11.94]], "sites_fractional": [["Nb", 0.4808, 0.0297, 0.8586], ["O", 0.794, 0.3387, 0.2935], ["O", 0.4866, 0.7664, 0.2633], ["Nb", 0.1259, 0.3842, 0.6727], ["O", 0.8828, 0.8431, 0.3226], ["O", 0.9999, 0.2661, 0.3803], ["O", 0.5897, 0.278, 0.4043], ["O", 0.6794, 0.1175, 0.2988], ["O", 0.1727, 0.2838, 0.2631], ["O", 0.0331, 0.1207, 0.5389], ["O", 0.3912, 0.3527, 0.4097], ["O", 0.1457, 0.0812, 0.3528], ["O", 0.404, 0.0237, 0.3977], ["O", 0.7557, 0.7808, 0.9632], ["Si", 0.1176, 0.0341, 0.477], ["Nb", 0.6406, 0.0436, 0.13], ["O", 0.3048, 0.3202, 0.8752], ["O", 0.8816, 0.4987, 0.4869], ["Nb", 0.3883, 0.2496, 0.7517], ["Si", 0.9191, 0.866, 0.4547], ["O", 0.9508, 0.3102, 0.6021], ["Nb", 0.8199, 0.4269, 0.6128], ["Nb", 0.3423, 0.334, 0.2525], ["O", 0.2518, 0.4682, 0.3007], ["O", 0.8177, 0.1705, 0.4823], ["O", 0.504, 0.0043, 0.2002], ["O", 0.292, 0.9652, 0.2036], ["Si", 0.6312, 0.7189, 0.9569], ["O", 0.6578, 0.196, 0.1127], ["O", 0.0743, 0.5811, 0.4034], ["O", 0.7467, 0.5737, 0.6484], ["O", 0.4931, 0.5804, 0.1582], ["Nb", 0.0601, 0.1542, 0.2402], ["Nb", 0.475, 0.8077, 0.7345], ["O", 0.3733, 0.0807, 0.7264], ["O", 0.9093, 0.6236, 0.8781], ["O", 0.5354, 0.7653, 0.0459], ["O", 0.1347, 0.4061, 0.5088], ["Si", 0.9488, 0.2168, 0.4979], ["Nb", 0.0018, 0.6144, 0.5356], ["O", 0.0504, 0.9145, 0.4641], ["Nb", 0.7093, 0.047, 0.4479], ["Nb", 0.5793, 0.4776, 0.077], ["Si", 0.4545, 0.7101, 0.1416], ["O", 0.2355, 0.0268, 0.5463], ["O", 0.3465, 0.0536, 0.9799], ["Nb", 0.2084, 0.6802, 0.987], ["O", 0.6748, 0.6457, 0.4128], ["O", 0.1973, 0.8509, 0.9958], ["Si", 0.2303, 0.6421, 0.7063], ["Nb", 0.6512, 0.2782, 0.2604], ["Nb", 0.9217, 0.7653, 0.9711], ["Nb", 0.6261, 0.6141, 0.5583], ["O", 0.2227, 0.2697, 0.679], ["O", 0.9097, 0.4281, 0.0066], ["O", 0.588, 0.0583, 0.5384], ["O", 0.0633, 0.6653, 0.0337], ["O", 0.9171, 0.7449, 0.5147], ["O", 0.6793, 0.368, 0.5714], ["O", 0.5814, 0.7475, 0.6093], ["O", 0.6622, 0.9112, 0.3637], ["O", 0.9449, 0.0377, 0.2527], ["O", 0.9489, 0.2415, 0.1478], ["O", 0.2711, 0.5288, 0.9698], ["O", 0.3895, 0.8836, 0.8425], ["O", 0.3726, 0.1762, 0.2449], ["O", 0.5735, 0.9535, 0.7617], ["Si", 0.3327, 0.4095, 0.9752], ["O", 0.3102, 0.3603, 0.0986], ["O", 0.5141, 0.3657, 0.2093], ["O", 0.4757, 0.421, 0.9708], ["O", 0.3593, 0.6942, 0.6943], ["O", 0.715, 0.4095, 0.1229], ["O", 0.9956, 0.4578, 0.2366], ["O", 0.5877, 0.0117, 0.9845], ["O", 0.4712, 0.3673, 0.6948], ["O", 0.9558, 0.8533, 0.1116], ["O", 0.1871, 0.6825, 0.83], ["O", 0.1381, 0.6761, 0.6111], ["O", 0.5018, 0.1909, 0.8502], ["O", 0.9818, 0.519, 0.6733], ["O", 0.4267, 0.2076, 0.5759], ["Nb", 0.1102, 0.4232, 0.3556], ["Nb", 0.5026, 0.345, 0.5256], ["O", 0.9743, 0.8536, 0.8749], ["O", 0.3217, 0.7113, 0.107], ["O", 0.8267, 0.9496, 0.5084], ["O", 0.4227, 0.8966, 0.6032], ["Nb", 0.6442, 0.7633, 0.3117], ["O", 0.765, 0.951, 0.1555], ["Nb", 0.9306, 0.4736, 0.8572], ["Nb", 0.399, 0.0371, 0.5593], ["O", 0.0615, 0.3876, 0.8212], ["Nb", 0.2347, 0.9864, 0.0588], ["O", 0.7191, 0.7231, 0.1937], ["O", 0.1235, 0.094, 0.1074], ["O", 0.5058, 0.5091, 0.5362], ["O", 0.2304, 0.5054, 0.7009], ["Nb", 0.8861, 0.3786, 0.1562], ["O", 0.6465, 0.5866, 0.9868], ["O", 0.8119, 0.4046, 0.7784], ["Si", 0.8893, 0.9173, 0.2094], ["Si", 0.3903, 0.0446, 0.2678], ["O", 0.5712, 0.7265, 0.8347]]}, "run_times": ["r²SCAN and HSE06 on the channel's crystal in our DFT code (8 atoms): 40 s on 16 vCPUs (AMD EPYC).", "melt and quench of the insulator on the channel with PET-MAD, 10 runs (228 atoms): 919 to 1,543 s each on 16 vCPUs (AMD EPYC).", "r²SCAN relaxation of the stack in our DFT code, 10 runs (228 atoms): 334 to 1,679 s each on 16 vCPUs (AMD EPYC, Intel Xeon).", "melt, quench and vibrations of the glass with PET-MAD, on its energy's gradient, 6 runs (104 atoms): 2,928 to 3,468 s each on 4 vCPUs (AMD EPYC, Intel Xeon).", "r²SCAN relaxation of the glass in our DFT code, 6 runs (104 atoms): 152 to 930 s each on 16 vCPUs (AMD EPYC, Intel Xeon).", "levels of the glass in our DFT code, once with HSE06 and twice with dielectric-dependent PBE0, 6 runs (104 atoms): 268 to 694 s each on 16 vCPUs (AMD EPYC, Intel Xeon)."]}